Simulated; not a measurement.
{"formula": "Ce3BeCrS7", "space_group": "P6_3", "property": "surface energy and band edges", "of": {"face": "(1 1 -2 0)", "termination": "Ce, with CeS2 at 0.86 Å, 2 S at 1.17 Å, Ce at 2.16 Å and 2 S at 2.38 Å beneath it as cut"}, "method": {"name": "r²SCAN on a slab", "program": "dft", "known_error": "Magnets with a gap are untested, and on ten faces of other crystals ionisation energies were on average 0.8 eV too low in r²SCAN and 0.4 eV off in HSE06, and up to 1.7 and 1.1 too low."}, "notes": ["The slab was started in the crystal's magnetic order, and no other was tried at the face.", "Its f electrons can settle in other orbitals than the crystal's, which isn't checked directly. In our tests that moved a metal's surface energy by about 0.1 J/m², and made an oxide's far too high.", "The moments are sizes, for each element's outermost atoms, however deep those lie. Each is within a sphere whose radius is about 0.4 of its atom's shortest bond, so a change in that bond at the face changes the value by that alone.", "The cut isn't flat, but goes round some atoms.", "The cut breaks 13.5 Ce–S (2.77 to 3.03 Å) bonds per nm², besides 1.9 Ce–S (3.69 to 3.70 Å) contacts, for the two new faces together.", "The slab's atoms weren't shaken in DFT, so any distortion that orders the orbitals at the face may have been missed. In our tests with a U on six faces whose ions have a choice of orbitals, shaking lowered two surface energies, by 12 and 23%.", "The slab is bare and stoichiometric. A learned potential (PET-OMat) chose its cut and starting positions, from which r²SCAN relaxed it, with its middle held. A reconstruction may have been missed.", "The remaining notes are on the crystal's structure and ground state.", "r²SCAN leaves the 4f electron of trivalent Ce at the Fermi level, which can make an insulator a metal. A partly filled 4f shell has several states in r²SCAN, and a calculation can end in one that is up to 0.1 eV per atom above the lowest.", "Beside the open 4f shell of trivalent Ce, Eu or Yb, the gap in r²SCAN usually opens at the 4f levels, and was 4 to 8 times too narrow in our tests on five oxides.", "r²SCAN can choose the wrong magnetic order, or give one to a crystal that really has none."], "caution": "Some of these results are doubtful; see the notes after them.", "values": {"surface_energy_J_per_m2": 0.8, "ionisation_energy_eV": 3.08, "electron_affinity_eV": 2.8, "gap_at_face_eV": 0.28, "tensile_surface_stress_averaged_over_directions_N_per_m": 0.3, "outer_atoms_move_out_from_slab_middle_A": {"Ce": -0.44}, "moment_within_spheres_of_topmost_atoms_μB": {"Ce": 1.02, "Cr": 2.66}, "their_moment_within_spheres_in_the_crystal_μB": {"Ce": 0.97, "Cr": 2.67}}, "structure": {"cell": {"a": 10.032, "c": 5.989}, "sites": [["Ce", "6c", 0.1442, 0.3905, 0], ["Be", "2b", "1/3", "2/3", 0.4126], ["Cr", "2a", 0, 0, 0.309], ["S", "2b", "1/3", "2/3", 0.7639], ["S", "6c", 0.0829, 0.2185, 0.5622], ["S", "6c", 0.1093, 0.5889, 0.2836]], "relaxed_in": "r²SCAN", "starting_structure": "a calculated one from the Materials Project", "slab": {"atoms": 96, "thickness_A": 20.1, "surface_cell": {"a": 5.99, "b": 17.38, "gamma": 90.0}}}, "ground_state": {"method": "r²SCAN", "program": "dft", "energy_above_hull_meV_per_atom": 23, "magnetic_order": "ferrimagnetic", "kind_of_order_is_decided_in_this_method": false}, "notes_on_the_results": {"notes": ["Those differ slightly, which adds to the error of any difference between the runs, and can by itself fail a check.", "A calculation of the band edges in HSE06 failed.", "Another cut of this face, which the learned potential puts about as low or lower, wasn't calculated to the end or failed a check.", "The remaining notes are on the crystal's structure and ground state.", "The magnetic order is undecided, since the lowest states are too close to rank with confidence.", "In its magnetic order, a distortion shifts atoms by up to 0.01 Å, which is averaged out in the structure that is given."]}, "run_times": {"this_property": ["The learned potential PET-OMat, first guess at the structure, which DFT may not use (24 atoms): 11 s on 4 vCPUs (AMD EPYC).", "The learned potential PET-OMat, screening and relaxations of candidate slabs, 5 runs: from 73 s (at most 96 atoms, 1 face) to 4.8 min (at most 96 atoms, 12 faces) on 16 vCPUs, summing to 13 min.", "r²SCAN single point, 20 runs (spin-polarised): from 81 s (24 atoms, 60 k-points) to 26 min (144 atoms, 9 k-points, cell with vacuum) on 16 vCPUs, summing to 2.7 h.", "r²SCAN single point, 8 runs (spin-polarised): from 9.3 min (48 atoms, 240 k-points) to 71 min (144 atoms, 30 k-points, cell with vacuum) on 32 vCPUs, summing to 4.4 h.", "r²SCAN relaxation in a fixed cell, 9 runs (spin-polarised, cell with vacuum): from 3.8 min (48 atoms, 12 k-points, 8 steps) to 41 min (72 atoms, 8 k-points, 12 steps) on 16 vCPUs, summing to 2.1 h.", "r²SCAN relaxation in a fixed cell, 3 runs (16 k-points, spin-polarised, cell with vacuum): from 17 min (96 atoms, 6 steps) to 83 min (144 atoms, 14 steps) on 32 vCPUs, summing to 2.0 h.", "r²SCAN single point with band energies, 2 runs (30 k-points, bands at 14 k-points, spin-polarised, cell with vacuum): 31 min (120 atoms) and 34 min (144 atoms) on 32 vCPUs (AMD EPYC).", "r²SCAN single point with band energies, 2 runs (bands at 22 k-points, spin-polarised, cell with vacuum): 10 min (72 atoms, 15 k-points) and 14 min (96 atoms, 10 k-points) on 16 vCPUs (AMD EPYC).", "HSE06 single point with band energies, with its SCF unconverged, 2 runs (24 atoms, 16 k-points, bands at 3 k-points, spin-polarised): 2.0 to 2.8 min each on 16 vCPUs (AMD EPYC).", "PBEsol+U single point, with its SCF unconverged, 2 runs (24 atoms, 9 k-points, spin-polarised): 6.6 to 8.8 min each on 4 vCPUs (AMD EPYC).", "PBEsol+U single point (24 atoms, 9 k-points, spin-polarised): 9.2 min on 16 vCPUs (AMD EPYC).", "PBEsol+U single point (24 atoms, 9 k-points, spin-polarised): 37 s on 4 vCPUs (AMD EPYC).", "PBEsol+U search for the lowest filling of the orbitals (24 atoms, 9 k-points, spin-polarised, light settings): 7.9 min on 4 vCPUs (AMD EPYC).", "HSE06 single point with band energies (24 atoms, 16 k-points, bands at 3 k-points, spin-polarised): 22 min on 32 vCPUs (AMD EPYC).", "r²SCAN single point with band energies (24 atoms, 16 k-points, bands at 1 k-point, spin-polarised): 11 min on 4 vCPUs (AMD EPYC).", "r²SCAN single point with band energies (24 atoms, 36 k-points, bands at 1 k-point, spin-polarised): 6.3 min on 16 vCPUs (AMD EPYC).", "HSE06 single point, with its SCF unconverged, 4 runs (72 atoms, spin-polarised, cell with vacuum): from 33 min (3 k-points) to 56 min (4 k-points) on 32 vCPUs (Intel Xeon), summing to 3.0 h.", "HSE06 single point, with its SCF unconverged, 2 runs (48 atoms, 6 k-points, spin-polarised, cell with vacuum): 18 to 25 min each on 16 vCPUs (AMD EPYC).", "r²SCAN relaxation in a fixed cell, with its SCF unconverged, 2 runs (72 atoms, 28 k-points, spin-polarised, cell with vacuum): 2.8 to 4.3 h each on 16 vCPUs (AMD EPYC).", "r²SCAN relaxation in a fixed cell, out of memory (72 atoms, 28 k-points, spin-polarised, cell with vacuum): 6 s on 32 vCPUs (Intel Xeon).", "r²SCAN single point, with its SCF unconverged, 3 runs (spin-polarised): from 15 min (24 atoms, 396 k-points) to 68 min (72 atoms, 36 k-points, cell with vacuum) on 16 vCPUs (AMD EPYC), summing to 98 min.", "r²SCAN single point, 3 runs (spin-polarised): from 25 min (24 atoms, 396 k-points) to 2.2 h (72 atoms, 9 k-points, cell with vacuum) on 32 vCPUs (AMD EPYC), summing to 4.5 h.", "r²SCAN single point (24 atoms, 54 k-points, spin-polarised): 9.3 min on 16 vCPUs (AMD EPYC).", "Together these used 740 vCPU-hours.", "These runs were for 7 cuts of its faces together."]}}